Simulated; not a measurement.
{"formula": "GdVO4", "space_group": "I4_1/amd", "property": "relaxed structure and ground state", "method": {"name": "vdW-DF3-opt2", "program": "VASP 6.6.1", "in_general": "The crystal is relaxed with density functional theory in VASP, a plane-wave PAW code, using vdW-DF3-opt2, a nonlocal van der Waals functional, with spin. DFT starts from a learned potential's guess (PET-MAD or PET-OMat) where that lies near the starting structure, and from the starting structure too where the guess goes far. A few collinear magnetic orders are tried wherever a moment survives, and the relaxation keeps the starting symmetry unless such an order lowers it. All this is at 0 K, for perfectly ordered crystals, without zero-point energy, spin–orbit coupling or a Hubbard U. VASP gives the energies, forces and stresses, and our own optimiser moves the atoms and the cell, with the stress corrected for the finite cutoff."}, "values": {"volume_Å3_per_atom": 13.76, "density_g_per_cm3": 5.48, "formation_energy_eV_per_atom": -3.197, "band_gap_eV": 2.93, "least_direct_gap_eV": 2.93, "magnetic_order": "antiferromagnetic", "net_spin_moment_μB_per_formula_unit": 0.0, "largest_atomic_spin_moment_μB": 6.82}, "structure": {"origin_choice": 2, "cell": {"a": 7.214, "c": 6.344}, "sites": [["Gd", "4a", 0, 0.75, 0.125], ["V", "4b", 0, 0.25, 0.375], ["O", "16h", 0, 0.0667, 0.2026]], "relaxed_in": "vdW-DF3-opt2", "starting_structure": "a measured one from the Crystallography Open Database", "before_relaxation": {"space_group": "I4_1/amd", "origin_choice": 2, "cell": {"a": 7.19, "c": 6.33}, "sites": [["Gd", "4a", 0, 0.75, 0.125], ["V", "4b", 0, 0.25, 0.375], ["O", "16h", 0, 0.06, 0.225]]}}, "measured": ["Measured at an unlisted temperature: a = 7.190 Å and c = 6.330 Å (Milligan and Vernon, Journal of Physical Chemistry 56, 145, 1952; COD 1527824). The relaxed volume is 0.9% larger. In the measured cell, the relaxed fractional coordinates put every atom within 0.15 Å of its measured place."], "notes_on_the_results": {"notes": ["Relaxed GdVO₄: space group I4_1/amd, 12 atoms in the primitive cell, 13.76 Å³ per atom, 5.48 g/cm³", "Neighbours: Gd has 8 O (4 at 2.34 and 4 at 2.46 Å) [distorted GdO₈ triangular dodecahedron]. V has 4 O at 1.72 Å [VO₄ tetrahedron, angles 101 to 114°]. O has 1 V at 1.72 Å and 2 Gd at 2.34 and 2.46 Å. The shortest Gd–V distance is 3.17 Å, Gd–Gd 3.94 Å and V–V 3.94 Å.", "DFT ends in this structure both from the starting structure and from a learned potential's guess.", "Formation energy: −3.197 eV per atom, from hcp Gd (space group P6_3/mmc, antiferromagnetic in vdW-DF3-opt2, unlike the real metal), bcc V (space group Im-3m) and O₂ molecules.", "Magnetism: antiferromagnetic, with no net moment. Spins are opposed in all of the Gd–Gd pairs at 3.94 Å. The spins form alternating (110) layers, 2.6 Å apart. The moments within atomic spheres, whose radii are about 0.4 of each atom's shortest bond and so grow with it, are Gd ±6.82 μB.", "This is the lowest state found from six collinear starts. On the structure relaxed from parallel spins, rougher runs with fewer k-points give the states these energies in meV per Gd, by the share of Gd–Gd pairs that are opposed: half at 3.94 Å, half at 5.97 Å and all at 6.01 Å, −3.1; half at 3.94 Å, half at 5.97 Å and half at 6.01 Å, −2.6; 3/4 at 3.94 Å, 1/4 at 5.97 Å and half at 6.01 Å, −2.3; this order (all at 3.94 Å, all at 5.97 Å and none at 6.01 Å), −2.1; parallel, 0. With the full k-points, and relaxed only where that promised a gain, this state lies 2.1 meV per Gd below parallel spins. Relaxing this order promised next to no gain, so its structure is the one to which the parallel start relaxed. The order that is lowest in the list ends 1.2 meV per Gd above this one. The list leaves out further states, from −1.4 up.", "Band gap (vdW-DF3-opt2): 2.93 eV, direct, at Γ."]}, "run_times": {"this_calculation": ["VASP, vdW-DF3-opt2 single point, 8 runs (12 atoms, spin-polarised): from 42 s (3×3×3 k-mesh, light settings) to 5.1 min (108 k-points) on 16 vCPUs, summing to 20 min.", "VASP, vdW-DF3-opt2 single point, 6 runs (24 atoms, spin-polarised): from 2.4 min (16 k-points, light settings) to 11 min (54 k-points) on 32 vCPUs (AMD EPYC), summing to 32 min.", "The learned potential PET-OMat, finite-difference Hessian to precondition DFT's relaxation, 2 runs (12 atoms): 8 s each on 4 vCPUs (AMD EPYC).", "VASP, vdW-DF3-opt2 relaxation, 2 runs (12 atoms, 3×3×3 k-mesh, spin-polarised): 3.5 min (3 steps) and 4.0 min (5 steps) on 16 vCPUs.", "VASP, vdW-DF3-opt2 single point with band energies (12 atoms, 108 k-points, bands at 64 k-points, spin-polarised): 5.6 min on 16 vCPUs (AMD EPYC).", "Together these used 26 vCPU-hours."]}}